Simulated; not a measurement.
{"formula": "Y3Ga4Al4", "space_group": "Immm", "property": "orbital make-up of the electronic states", "method": {"name": "r²SCAN, with Löwdin's projections of the states", "program": "our DFT code", "known_error": "In our tests on 61 crystals, our DFT code and VASP agreed within 0.05 eV on a centre and 1 point on a share nine times in ten, but another choice of orbitals often changes a share by 10 to 60% of itself, and typically moves a centre by 0.1 eV, or by 0.3 for an early metal's d and 0.7 for a metal's p."}, "notes": ["Our DFT code projects the states on free atoms' orbitals, made orthogonal by Löwdin's method, and our own script averages over energy, so counts and shares are approximate.", "A shell's centre is the mean energy of the middle 80% of its filled states, over all its element's atoms, and its marks are the means around their 10% and 90% points. Its count includes its share of the bonds, so a formally empty shell has one too.", "Energies are from the Fermi level, and states are counted down to −17 eV. A shell may have gaps between its marks, so its centre is a mean and needn't be a level. Weight in a distant band can pull a mark far out, and the centre too.", "Densities of states are of both spins, and are converged to about 5%, except beside narrow peaks and in dips. Those at the Fermi level are averaged over about 0.1 eV, so beside a steep edge they take in its tail.", "The rest of the states lies in shells that aren't named, such as most elements' outer s, or in no orbital, as between the atoms. Most metals' empty p shells aren't projected on, so their neighbours' counts and shares take in part of that weight.", "The d shell of Y is wide enough to take in part of the neighbours' states, so its weight in the filled states and at the Fermi level can be too high."], "structure": {"cell": {"a": 4.2, "b": 7.081, "c": 14.69}, "sites": [["Y", "2a", 0, 0, 0], ["Y", "4j", 0.5, 0, 0.3736], ["Ga", "4h", 0, 0.1773, 0.5], ["Ga", "4i", 0, 0, 0.2197], ["Al", "8l", 0, 0.3161, 0.3436]], "relaxed_in": "r²SCAN", "starting_structure": "a calculated one from the Alexandria database"}, "values": {"filled_shells": {"Y 4d": {"electrons_per_atom": 2.2, "centre_eV": -2.26, "lower_mark_eV": -6.8, "upper_mark_eV": -0.3}, "Ga 4s": {"electrons_per_atom": 1.0, "centre_eV": -7.18, "lower_mark_eV": -9.5, "upper_mark_eV": -2.9}, "Ga 4p": {"electrons_per_atom": 2.4, "centre_eV": -3.18, "lower_mark_eV": -7.0, "upper_mark_eV": -1.0}, "Al 3p": {"electrons_per_atom": 2.1, "centre_eV": -3.82, "lower_mark_eV": -8.4, "upper_mark_eV": -0.8}}, "states_at_the_fermi_level_per_eV_per_atom": 0.38, "mean_states_per_eV_per_atom_in_ranges_from_the_fermi_level": {"−1.5 to 0 eV": 0.4, "−0.3 to 0 eV": 0.49, "0 to 0.3 eV": 0.44, "0 to 1.5 eV": 0.43}, "shares_at_the_fermi_level_percent": {"Y 4d": 45, "Al 3p": 22, "Ga 4p": 17, "Ga 4s": 5, "the rest": 11}, "states_at_the_fermi_level_per_eV_per_atom_of_its_element": {"Y 4d": 0.63, "Ga 4s": 0.047, "Ga 4p": 0.18, "Al 3p": 0.23}}, "ground_state": {"method": "r²SCAN", "program": "our DFT code", "energy_above_hull_meV_per_atom": 85, "magnetic_order": "none"}, "notes_on_the_results": {"notes": ["Within 1.5 eV of the Fermi level the density of states, per eV and atom and averaged over about 0.1 eV, is highest (0.55) at −0.25 eV. Within 1.5 eV of the Fermi level it is lowest (0.32) at −1.10 eV."]}, "run_times": {"this_property": ["Our DFT code, r²SCAN single point with density of states (11 atoms, 9×9×9 k-mesh, 16×16×16 k-mesh for the density of states): 1.7 min on 16 vCPUs (Intel Xeon)."]}}